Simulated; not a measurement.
{"formula": "RbSr(BH4)3", "space_group": "Pna2_1", "property": "electronic permittivity and Born charges", "method": {"name": "HSE06 perturbation theory, with the ions held, on the structure from r²SCAN", "program": "dft", "known_error": "In our tests of HSE06 on 19 crystals without moments, the electronic permittivity was typically 2% from the measured one, and at worst 35% too low."}, "notes": ["The indices and the reflectance, at normal incidence, hold well below the gap and above the vibrations, and the polarisability is by Clausius and Mossotti's relation. A single permittivity is a mean over directions, and the single index and the reflectance follow from the mean electronic permittivity. The principal indices are listed lowest first, and the birefringence is their spread.", "Tensors have x along a and y in the plane of a and b, and a Born tensor is that of the atom at its site's listed position, with a row for each direction of the field. An element's sites are numbered in the structure's order.", "The structure's stability wasn't tested in HSE06.", "The remaining notes are on the crystal's structure and ground state.", "The gap in r²SCAN is typically 20 to 30% too narrow, by our tests."], "caution": "The crystal's structure or ground state is in some doubt; see the notes after the results.", "structure": {"cell": {"a": 8.123, "b": 8.008, "c": 11.738}, "sites": [["Rb", "4a", 0.027, -0.0032, -0.052], ["Sr", "4a", 0.022, 0.4949, 0.2047], ["B", "4a", 0.0325, 0.5661, 0.4587], ["B", "4a", 0.1644, 0.1765, 0.6714], ["B", "4a", 0.3083, 0.6892, 0.7482], ["H", "4a", 0.062, 0.3468, 1.0139], ["H", "4a", 0.0211, 0.1989, 0.6452], ["H", "4a", 0.1359, 0.5023, 0.5204], ["H", "4a", 0.1035, 0.654, 0.3892], ["H", "4a", -0.0467, 0.4549, 0.4141], ["H", "4a", 0.0478, 0.1782, 0.2191], ["H", "4a", 0.2949, 0.791, 0.8256], ["H", "4a", 0.226, 0.7346, 0.6668], ["H", "4a", 0.2193, 0.2935, 0.726], ["H", "4a", 0.2524, 0.6582, 0.0852], ["H", "4a", 0.1702, 0.0503, 0.7293], ["H", "4a", 0.2336, 0.053, 0.2827]], "relaxed_in": "r²SCAN", "starting_structure": "a calculated one from the Materials Project"}, "values": {"electronic_permittivity": 2.45, "refractive_index": 1.57, "principal_refractive_indices": [1.565, 1.566, 1.569], "birefringence": 0.003, "reflectance_below_the_gap": 0.049, "electronic_polarisability_Å3_per_formula_unit": 14.9, "electronic_permittivity_tensor": [[2.45, 0, 0], [0, 2.46, 0], [0, 0, 2.45]], "born_charges_e": [{"site": "Rb", "mean": 1.24, "tensor": [[1.2, 0.08, -0.01], [0.07, 1.22, 0.01], [-0.03, 0.01, 1.29]]}, {"site": "Sr", "mean": 2.34, "tensor": [[2.36, -0.11, 0.07], [0.05, 2.35, -0.1], [0.07, 0, 2.32]]}, {"site": "B1", "mean": 0.2, "tensor": [[0.18, -0.03, 0.04], [-0.01, 0.21, 0.02], [0.06, 0.05, 0.2]]}, {"site": "B2", "mean": 0.14, "tensor": [[0.06, -0.01, -0.08], [0.04, 0.18, 0.02], [-0.03, -0.04, 0.19]]}, {"site": "B3", "mean": 0.1, "tensor": [[0.06, -0.04, 0.03], [-0.04, 0.1, 0.09], [0.02, 0.04, 0.14]]}, {"site": "H1", "mean": -0.35, "tensor": [[-0.29, 0.14, -0.13], [0.14, -0.3, 0.09], [-0.17, 0.13, -0.45]]}, {"site": "H2", "mean": -0.33, "tensor": [[-0.53, 0.13, -0.11], [0.15, -0.27, -0.01], [-0.11, -0.02, -0.18]]}, {"site": "H3", "mean": -0.36, "tensor": [[-0.36, 0.12, -0.14], [0.12, -0.21, 0.09], [-0.17, 0.12, -0.5]]}, {"site": "H4", "mean": -0.33, "tensor": [[-0.2, -0.09, 0.09], [-0.09, -0.28, 0.12], [0.13, 0.15, -0.5]]}, {"site": "H5", "mean": -0.33, "tensor": [[-0.21, -0.13, -0.07], [-0.13, -0.36, -0.14], [-0.09, -0.18, -0.42]]}, {"site": "H6", "mean": -0.32, "tensor": [[-0.53, 0.05, -0.1], [0.09, -0.24, 0.01], [-0.09, 0.01, -0.2]]}, {"site": "H7", "mean": -0.35, "tensor": [[-0.22, -0.04, 0.03], [-0.01, -0.47, -0.21], [0.04, -0.17, -0.37]]}, {"site": "H8", "mean": -0.32, "tensor": [[-0.36, -0.02, -0.19], [-0.02, -0.25, 0.09], [-0.16, 0.09, -0.36]]}, {"site": "H9", "mean": -0.32, "tensor": [[-0.25, 0.01, -0.06], [-0.01, -0.48, -0.19], [-0.06, -0.14, -0.25]]}, {"site": "H10", "mean": -0.34, "tensor": [[-0.39, -0.08, -0.19], [-0.09, -0.23, -0.06], [-0.14, -0.03, -0.41]]}, {"site": "H11", "mean": -0.34, "tensor": [[-0.24, 0.12, -0.02], [0.08, -0.46, 0.21], [0, 0.2, -0.31]]}, {"site": "H12", "mean": -0.33, "tensor": [[-0.28, 0.2, -0.02], [0.17, -0.51, 0.14], [0, 0.11, -0.18]]}]}, "ground_state": {"method": "r²SCAN", "program": "dft", "energy_above_hull_meV_per_atom": 0, "magnetic_order": "none"}, "notes_on_the_results": {"notes": ["The remaining notes are on the crystal's structure and ground state.", "The crystal's relaxation moved far from the starting structure."]}, "run_times": {"this_property": ["HSE06 single point (68 atoms, 4 k-points): 23 s on 16 vCPUs (Intel Xeon).", "HSE06 DFPT permittivity and Born charges with their ground state (68 atoms, 4 k-points, further k-points of its own for the field's response): 72 s on 32 vCPUs (Intel Xeon).", "Together these used 45 vCPU-minutes."]}}